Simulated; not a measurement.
{"molecule": "CoCl2(thf)", "what": "The cross section and rate for the ionisation of dichloro(tetrahydrofuran)cobalt by electrons, with its polarisability, in the gas", "formula": "C4H8Cl2CoO", "ligands": {"thf": "tetrahydrofuran"}, "about": "Each species is calculated as one molecule in vacuum, in its lowest form found. Molecules are chosen to fill series, and some have never been made.", "series": ["The ions of MCl2(thf), in the gas", "The ions of CoCl2L (L neutral), in the gas"], "method": {"structure": "The lowest form found of the neutral, a quartet, from starts that the learned potential OrbMol-v2 proposed. It was relaxed in ωB97X-D3(BJ), in PySCF.", "cross_section": "The binary-encounter-Bethe (BEB) model of Kim and Rudd (Phys. Rev. A 50, 3954), a formula with no fitted constant, on the binding and kinetic energies of Hartree–Fock orbitals from PySCF 2.15.1. Those are in def2-TZVP. The level with the largest share (50%) of the orbital that ωB97X-D3(BJ)'s ion lacks is moved to ωB97M-V's vertical ionisation energy, as is any that lies above that, and the others keep Hartree–Fock's energies, which are often too deep. The rates depend strongly on those levels, so they're rougher than the peak. It's the total over all the ions that a collision gives, but leaves out excitation followed by autoionisation. Orbitals of like energies are listed together. Atoms beyond Ne have that basis uncontracted, and SBKJC core potentials, after Huo and Kim (Chem. Phys. Lett. 319, 576). Ionisation from those cores is left out.", "on_G₀W₀'s_levels": "The same sum, on ωB97X-D3(BJ)'s orbitals in that basis, with their binding energies from PySCF's G₀W₀ (density-fitted, by analytic continuation), and with no level moved. Each estimates a band of the photoelectron spectrum, without spin–orbit coupling, though beyond about 20 eV a real band often breaks up into satellites. Levels that DFT puts deeper than 40 eV only keep DFT's energies, and are marked so. A level's make-up is Löwdin's, in the free atoms' orbitals. Each spin has levels of its own, which only roughly stand for the ion's multiplets.", "dipole_and_polarisability": "ωB97M-V without its VV10 term, in PySCF, with all electrons in x2c-TZVPPall and diffuse functions. The polarisability is the electronic part alone, from the dipole in small static fields."}, "checks_against_measurements": ["On 1 measured peak cross section of a transition metal's compound, BEB on Hartree–Fock's levels is off by 0.30 Å² (2.0%), but that is too few to judge. BEB on G₀W₀'s levels is off by 9.7%.", "The rates, and the cross sections away from the peak, aren't checked.", "On 23 measured first photoelectron bands of transition metals' compounds (mostly closed shells), G₀W₀ is off by a mean of 0.25 eV (2.6%) and at most 0.7 eV, which passes the limit of 5% that was set beforehand. Their deeper levels aren't checked.", "On 16 measured polarisabilities (of hydrides, halides, three metallocenes and OsO4), ωB97M-V is off by a mean of 0.31 Å³ (3.6%), which passes the limit of 6% that was set beforehand, as do its trends. It had no case like this one, so this counts as unchecked."], "vertical_ionisation_energy_eV": {"ωB97M-V": 9.48, "PBE0-D3(BJ)": 9.1, "r²SCAN-D4": 8.52, "B2GP-PLYP-D3(BJ)": 9.42}, "Hartree–Fock_orbitals_[binding_eV,kinetic_eV,electrons]": [[11.1, 39.7, 1], [11.2, 32.0, 3], [11.4, 32.8, 1], [11.6, 22.7, 3], [12.2, 26.7, 1], [12.2, 30.8, 1], [12.5, 37.7, 1], [13.0, 50.9, 2], [13.2, 31.5, 1], [13.9, 30.2, 2], [14.2, 37.5, 2], [14.6, 36.2, 2], [15.3, 78.5, 1], [15.4, 51.7, 1], [15.9, 184.9, 1, "moved to the ionisation energy"], [16.1, 135.1, 1], [16.5, 40.6, 1], [16.6, 55.4, 1], [17.1, 27.3, 2], [17.4, 57.8, 1], [17.6, 50.6, 1], [18.7, 195.6, 2], [19.4, 118.3, 1], [19.8, 95.7, 1], [19.9, 32.9, 1], [20.0, 36.9, 1], [20.1, 214.3, 1], [20.3, 162.8, 1], [21.0, 131.4, 1], [23.1, 37.8, 2], [23.3, 41.4, 1], [23.4, 46.9, 1], [27.9, 16.5, 3], [28.2, 19.4, 1], [28.2, 38.2, 2], [30.0, 40.4, 2], [39.0, 66.7, 2], [77.7, 113.8, 3], [87.8, 116.3, 3], [121.7, 60.0, 1], [130.2, 60.9, 1], [307.2, 436.0, 8], [561.2, 794.4, 2]], "BEB_cross_section_Å²": {"10 eV": 0.0096, "12 eV": 0.296, "15 eV": 2.23, "20 eV": 6.22, "30 eV": 12.3, "50 eV": 17.9, "70 eV": 19.4, "100 eV": 19.2, "200 eV": 15.8, "500 eV": 9.63, "1000 eV": 5.95}, "its_peak": {"eV": 80, "Å²": 19.5}, "BEB_rate_coefficient_for_Maxwellian_electrons_m³_per_s": {"kT = 2 eV": {"value": 3.1e-16, "with_the_methods'_highest_and_lowest_ionisation_energies": [3.1e-16, 3.3e-16]}, "kT = 3 eV": {"value": 3e-15, "with_the_methods'_highest_and_lowest_ionisation_energies": [3e-15, 3.1e-15]}, "kT = 5 eV": {"value": 2.2e-14, "with_the_methods'_highest_and_lowest_ionisation_energies": [2.2e-14, 2.2e-14]}, "kT = 10 eV": {"value": 1.2e-13, "with_the_methods'_highest_and_lowest_ionisation_energies": [1.2e-13, 1.2e-13]}}, "on_G₀W₀'s_levels": {"G₀W₀_levels_[binding_eV,kinetic_eV,electrons,make-up]": [[9.9, 90.2, 1, "65% Cl 3p, 31% Co 3d"], [10.2, 81.1, 1, "67% Cl 3p, 26% Co 3d"], [10.4, 53.2, 1, "87% Cl 3p"], [10.5, 46.9, 1, "92% Cl 3p"], [10.5, 60.8, 1, "79% Cl 3p"], [11.0, 24.9, 2, "96% Cl 3p"], [11.0, 31.2, 1, "89% Cl 3p"], [11.2, 44.9, 1, "85% Cl 3p"], [11.5, 46.2, 1, "50% Cl 3p, 27% O 2p"], [11.5, 57.8, 1, "46% O 2p"], [11.6, 39.1, 1, "73% Cl 3p"], [11.6, 54.0, 1, "51% Cl 3p"], [11.8, 98.0, 1, "46% Cl 3p, 43% Co 3d"], [11.8, 133.6, 1, "61% Co 3d, 28% Cl 3p"], [12.8, 73.2, 1, "55% Cl 3p, 29% Co 3d"], [12.8, 116.3, 1, "39% Co 3d, 33% C 2p"], [13.2, 30.8, 2, "52% C 2p, 46% H 1s"], [13.4, 39.2, 1, "78% C 2p"], [13.4, 168.1, 1, "73% Co 3d"], [13.5, 66.2, 1, "61% C 2p"], [13.5, 91.2, 1, "51% C 2p, 30% Co 3d"], [13.7, 38.2, 1, "71% C 2p, 22% H 1s"], [14.1, 118.5, 1, "47% Co 3d"], [14.3, 49.0, 1, "39% C 2p, 35% O 2p"], [14.3, 186.8, 1, "84% Co 3d"], [14.6, 138.7, 1, "56% Co 3d"], [14.9, 147.4, 1, "63% Co 3d"], [15.3, 37.4, 1, "48% C 2p, 27% H 1s"], [15.3, 85.3, 1, "33% C 2p, 28% Co 3d"], [16.1, 29.0, 2, "65% C 2p, 30% H 1s"], [16.2, 47.1, 2, "38% C 2p, 35% O 2p"], [18.2, 30.9, 2, "57% C 2p"], [18.2, 36.2, 1, "41% C 2p, 30% O 2p"], [18.4, 43.0, 1, "37% C 2p, 32% O 2p"], [20.9, 39.0, 2, "31% C 2p, 28% C 2s"], [20.9, 42.8, 2, "33% C 2s, 26% H 1s"], [23.6, 16.5, 4, "92% Cl 3s"], [24.9, 40.3, 2, "50% C 2s, 20% H 1s"], [26.1, 41.9, 2, "53% C 2s"], [33.2, 66.5, 2, "60% O 2s"], [68.6, 113.8, 3, "100% Co 3p", "DFT's"], [72.9, 115.4, 3, "100% Co 3p", "DFT's"], [106.8, 59.9, 1, "99% Co 3s", "DFT's"], [110.8, 60.5, 1, "99% Co 3s", "DFT's"], [281.2, 435.5, 8, "99% C 1s", "DFT's"], [524.9, 793.8, 2, "100% O 1s", "DFT's"]], "BEB_cross_section_Å²": {"10 eV": 0.00384, "12 eV": 0.61, "15 eV": 2.8, "20 eV": 7.11, "30 eV": 13.8, "50 eV": 19.8, "70 eV": 21.4, "100 eV": 21.4, "200 eV": 17.7, "500 eV": 10.9, "1000 eV": 6.71}, "its_peak": {"eV": 82, "Å²": 21.6}, "BEB_rate_coefficient_for_Maxwellian_electrons_m³_per_s": {"kT = 2 eV": 4.1e-16, "kT = 3 eV": 3.7e-15, "kT = 5 eV": 2.5e-14, "kT = 10 eV": 1.4e-13}, "agreement": "Its first level, at 9.88 eV, is 4% above ωB97M-V's vertical ionisation energy. Its peak is 11% above that on Hartree–Fock's levels, and its rate at kT = 3 eV is 24% above theirs."}, "in_ωB97M-V": {"dipole_moment_D": 6.87, "mean_polarisability_Å³": 15.7}, "atoms_in_ωB97X-D3(BJ)_Å": "Co 0.000 0.000 0.000; Cl -0.339 0.313 -2.110; Cl 1.084 -0.876 1.656; C -3.088 1.624 2.547; C -3.661 1.909 1.155; C -2.416 1.905 0.280; O -1.520 0.959 0.927; C -2.004 0.598 2.250; H -3.835 1.241 3.256; H -2.644 2.537 2.976; H -4.349 1.104 0.849; H -4.204 2.863 1.095; H -2.576 1.565 -0.752; H -1.912 2.884 0.262; H -1.146 0.614 2.934; H -2.402 -0.429 2.201", "run_times": ["ωB97X-D3(BJ) relaxations of a neutral species, with its vibrations, and its single points in four functionals and with spin–orbit coupling, and its ions at that structure, its Hartree–Fock orbitals and its dipole in small fields, in PySCF (16 atoms): 3,768 s on 8 vCPUs (AMD EPYC).", "ωB97X-D3(BJ) single points of a neutral and its cation, with the neutral's Hartree–Fock orbitals and G0W0 levels, in PySCF (16 atoms): 692 s on 8 vCPUs (AMD EPYC)."]}